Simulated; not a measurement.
{"formula": "KNa(O2)2", "space_group": "P2/c", "property": "effective masses", "method": {"name": "r²SCAN without spin–orbit coupling or phonons, as the bare bands' conductivity masses, averaged over each edge's carriers at 300 K", "program": "The DFT code and BoltzTraP2 26.3.1"}, "notes": ["A carrier's mass is the harmonic mean over directions.", "The distance to the next band is the least at one k-point, among the states within 0.1 eV of the edge.", "The moments are held in their order, which a real crystal may have lost at 300 K. Another order, even of nearly the same energy, can halve or double a heavy mass.", "Values are capped at 50 mₑ. A heavier mass is only rough, and the interpolation's noise can make it far too light.", "The remaining notes are on the crystal's structure and ground state.", "Where the moments lie on non-metals, the gap in r²SCAN can be far narrower than a hybrid functional's.", "r²SCAN can choose the wrong magnetic order, or give one to a crystal that really has none."], "caution": "Some of these results are doubtful; see the notes after them.", "structure": {"cell": {"a": 7.001, "b": 3.937, "c": 7.51, "beta": 116.81}, "sites": [["K", "2e", 0, 0.1611, 0.25], ["Na", "2f", 0.5, 0.6515, 0.25], ["O", "4g", 0.2712, 0.1652, 0.0868], ["O", "4g", 0.2875, 0.3397, 0.942]], "relaxed_in": "r²SCAN", "starting_structure": "a calculated one from the Alexandria database"}, "values": {"electron_mass_mₑ": 16, "electron_masses_by_direction_mₑ": {"along c": 9.0, "along b": 13, "normal to the bc plane": "over 50"}, "electron_density_of_states_mass_mₑ": 14, "effective_density_of_conduction_states_at_300_K_per_cm3": 1.4e+21, "distance_to_the_next_conduction_band_of_its_spin_eV": 0.0, "hole_mass_mₑ": 27, "hole_masses_by_direction_mₑ": {"along b": 17, "at 8° from c": 33, "at 8° from the normal to the bc plane": 44}, "hole_density_of_states_mass_mₑ": 20, "effective_density_of_valence_states_at_300_K_per_cm3": 2.2e+21, "distance_to_the_next_valence_band_of_its_spin_eV": 0.0}, "ground_state": {"method": "r²SCAN", "program": "dft", "energy_above_hull_meV_per_atom": 20, "magnetic_order": "antiferromagnetic", "kind_of_order_is_decided_in_this_method": false}, "notes_on_the_results": {"notes": ["Electrons: 9.03 mₑ along c, 12.8 along b and 510 normal to the bc plane, with a harmonic mean of 15.7. Their density-of-states mass, with all bands and valleys, is 14.5 mₑ. At the edge's own wavevector, the next band of its spin lies 0.15 eV higher. Among the states within 0.1 eV of the edge, that vertical distance falls to zero.", "The gap of these bands, 0.76 eV, is well under HSE06's, 2.53, so their edges may be other states than the real ones, or have other shapes.", "The magnetic cell is twice as large as the crystal's primitive cell. That folds the bands, so the next band can be the same one, brought from another wavevector.", "The remaining notes are on the crystal's structure and ground state.", "The crystal's relaxation began in space group C2/m with 6 atoms in the primitive cell, and didn't keep that symmetry.", "The magnetic order is undecided, since the orders that were compared may have ended in different structures or states."], "on_the_method": {"known_error": "We have no test on magnets or on bands as narrow as its electrons' and holes', whose masses depend strongly on the functional, and whose real carriers often hop as small polarons."}}, "run_times": {"this_property": ["r²SCAN single point with band energies, 4 runs (24 atoms, 320 k-points, spin-polarised): from 1.9 min (bands at 203 k-points) to 7.0 min (bands at 52 k-points) on 16 vCPUs (Intel Xeon), summing to 13 min.", "r²SCAN single point with band energies (24 atoms, 320 k-points, bands at 2 k-points, spin-polarised): 95 s on 4 vCPUs (Intel Xeon).", "BoltzTraP2, band interpolation and Boltzmann transport (24 atoms, 16 bands, 215 irreducible k-points): 9 s on 4 vCPUs (Intel Xeon).", "Together these used 3.6 vCPU-hours."]}}